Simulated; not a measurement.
{"formula": "ZnCO3", "space_group": "R-3c", "property": "a first look at the mean thermal expansion and, from orthorhombic up, each axis's", "method": {"name": "quasi-harmonic phonons in a learned potential, starting from the crystal as relaxed in r²SCAN", "program": "the learned potential PET-OMat", "settings": {"potential": "PET-OMat"}, "run_in": "PET-OMat", "by_quantity": ["bulk modulus: PET-OMat, Reuss's bound at 300 K, on a structure that the potential relaxed and DFT didn't", "Grüneisen parameter: PET-OMat, quasi-harmonic to first order, on a structure that the potential relaxed and DFT didn't, at 300 K", "heat capacity: PET-OMat, quasi-harmonic to first order, at constant pressure, on a structure that the potential relaxed and DFT didn't, at 300 K", "linear thermal expansion: PET-OMat, quasi-harmonic to first order, on a structure that the potential relaxed and DFT didn't, at 300 K; a mean over directions"], "in_general": "The potential, not DFT, relaxes the crystal, whose phonons are calculated with it pulled and pushed. Grüneisen's relation gives the expansion, at the volume of 0 K. A potential's phonons can change erratically with strain. Which axis expands most is often wrong. The potential gives the forces and stresses. Our own scripts relax the crystal and take its compliance and force constants by finite differences, phonopy interpolates those, and the scripts sum over the modes.", "caveats": ["The phonons are on a dense mesh, with the crystal pulled and pushed a little. The axes are those of its cell in R-3c, with a = 4.71 and c = 15.29 Å. The values along them are very unsure: the length of our pulls alone can part two equivalent directions by 10 × 10⁻⁶/K, as it did when hcp Zr was treated as orthorhombic. It leaves out electrons, spins, defects, melting and other changes of phase, and any anharmonicity beyond the modes' shift with strain.", "This first-order formula was chosen here over the full quasi-harmonic one because it matched measured expansions better, and this crystal may have been among those compared."]}, "values": {"mean_linear_thermal_expansion_at_300_K_by_a_learned_potential_in_10⁻⁶/K": 14.5, "mean_linear_thermal_expansion_from_300_to_1000_K_by_a_learned_potential_in_10⁻⁶/K": null, "mean_Grüneisen_parameter_at_300_K_by_a_learned_potential": 1.66, "thermal_pressure_coefficient_at_300_K_by_a_learned_potential_in_MPa/K": 4.48, "Reuss_bulk_modulus_at_300_K_by_a_learned_potential_in_GPa": "95.9 (and 111.8 at 0 K without vibrations)", "heat_capacity_at_constant_pressure_at_300_K_by_a_learned_potential_in_J/(K·mol_of_atoms)": 16.5, "thermal_expansion_along_a_at_300_K_by_a_learned_potential_in_10⁻⁶/K": 8.0, "thermal_expansion_along_b_at_300_K_by_a_learned_potential_in_10⁻⁶/K": 8.0, "thermal_expansion_along_c_at_300_K_by_a_learned_potential_in_10⁻⁶/K": 27.6}, "structure": {"cell": {"a": 4.651, "c": 14.962}, "sites": [["Zn", "6b", 0, 0, 0], ["C", "6a", 0, 0, 0.25], ["O", "18e", 0.2763, 0, 0.25]], "relaxed_in": "r²SCAN", "starting_structure": "a measured one from the Crystallography Open Database"}, "notes_on_the_results": {"notes": ["Thermal expansion, quasi-harmonic to first order, in the learned potential PET-OMat, which learned PBE. The potential itself relaxed the crystal, to 9.81 Å³ per atom, and every value here is for that structure, which DFT didn't relax. The phonons are on a dense mesh, with the crystal pulled and pushed a little. The axes are those of its cell in R-3c, with a = 4.71 and c = 15.29 Å. The values along them are very unsure: the length of our pulls alone can part two equivalent directions by 10 × 10⁻⁶/K, as it did when hcp Zr was treated as orthorhombic. It leaves out electrons, spins, defects, melting and other changes of phase, and any anharmonicity beyond the modes' shift with strain.", "At 300 K the mean linear coefficient is 14.5 × 10⁻⁶/K: 8.0 across c and 27.6 along c. The mean coefficient is 7.9 at 100 K, 12.8 at 200 K, 15.4 at 400 K and 15.9 at 500 K. By 700 K its length along an axis has changed by over 1.7%, beyond which this first-order theory isn't trusted. At face value, and if the crystal stays solid, it gives an average of 16.2 from 300 to 1000 K, which isn't counted as a result. The modes and the stiffness are kept as at 0 K, so a real crystal's coefficient usually rises further when hot.", "At 300 K the coefficient is the mean Grüneisen parameter, 1.66, times the heat capacity, 2.70 J/(K cm³), over three times the bulk modulus, 102.8 GPa by Reuss's bound, all at the volume that zero-point motion gives at 0 K. The first two multiply to the thermal pressure coefficient, by which the pressure rises at fixed volume: 4.48 MPa/K.", "The lowest third of the modes, at 152 cm⁻¹ on average and with 55% of their kinetic energy on Zn, have a Grüneisen parameter of 1.78, and add 7.7 × 10⁻⁶/K to the mean coefficient. For the middle third (359 cm⁻¹, 87% on O) those are 1.88 and 6.6, and for the highest (1074 cm⁻¹, 54% on O) 0.28 and 0.3.", "If the cell were held, the thermal pressure would grow by 4.06 across c and 4.85 along c, in MPa/K. The compliances that turn that into strain, at the volume of 0 K, are S₁₁ + S₁₂ = 3.78, S₁₃ = −1.52 and S₃₃ = 8.25 per TPa.", "Zero-point motion changes the static crystal's volume by +1.07%, and warming to 300 K by a further +0.83%. That takes the bulk modulus from the static crystal's 111.8 GPa to 95.9. The heat capacity at 300 K is 16.1 J/(K·mol of atoms) at constant volume, and 16.5 at constant pressure."]}, "run_times": {"this_calculation": ["The learned potential PET-OMat, relaxation (10 atoms): 14 s on 4 vCPUs (AMD EPYC).", "The learned potential PET-OMat, relaxation, and quasi-harmonic phonons in supercells (10-atom unit cell): 71 s on 4 vCPUs (AMD EPYC).", "Together these used 5.7 vCPU-minutes."]}}